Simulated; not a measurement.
{"solid": "Sc5Si3", "about": "A crystal that was tested as a rival to conductors in their atomic layer deposition. It may be unstable, or no solid at these temperatures. It was relaxed from a database's structure, with no shaking. No other forms were searched, so this needn't be the lowest or the usual one.", "method": "Plane-wave PAW DFT, with no Hubbard U or spin–orbit coupling. rev-vdW-DF2 made the structures, and the other functionals are single points on those. Each energy had a search for lower electronic states, and is extrapolated to no smearing. optB88-vdW is close kin to rev-vdW-DF2, so their agreement shows little, and RPBE has no dispersion, which leaves layered and molecular crystals strained or unbound. Every functional's thermal terms come from rev-vdW-DF2's harmonic phonons (by phonopy), at a fixed volume, with no electronic, magnetic or configurational entropy. Melting, sublimation and other changes of phase are ignored.", "lab_check": "Against 26 measured enthalpies of formation of silicides and aluminides, the mean absolute error was 0.032 eV an atom (5.9% of the mean size) in rev-vdW-DF2, 0.046 (8.6%) in r²SCAN+rVV10, 0.049 (9.1%) in optB88-vdW and 0.026 (4.8%) in RPBE. In rev-vdW-DF2, 226 differences between them of over 0.1 eV an atom (0.29 on average) were 15% off, and 100% had the right sign. So rev-vdW-DF2 met our pass mark (0.07 eV an atom and 15%, with differences under 50% off and 85% right in sign). Other solids weren't checked.", "formation_in_eV_an_atom": {"from": "solid Sc and solid Si", "static_energy": {"rev-vdW-DF2": -0.788, "r²SCAN+rVV10": -0.836, "optB88-vdW": -0.771, "RPBE": -0.751}, "agreement_on_that": "The methods agree on the sign, and range over 0.08 eV an atom, or 11% of their mean.", "enthalpy_at_298_K": {"rev-vdW-DF2": -0.789, "r²SCAN+rVV10": -0.838, "optB88-vdW": -0.772, "RPBE": -0.753}, "free_energy_at_200_°C": {"rev-vdW-DF2": -0.781, "r²SCAN+rVV10": -0.83, "optB88-vdW": -0.764, "RPBE": -0.745}, "free_energy_at_300_°C": {"rev-vdW-DF2": -0.78, "r²SCAN+rVV10": -0.829, "optB88-vdW": -0.763, "RPBE": -0.744}, "free_energy_at_400_°C": {"rev-vdW-DF2": -0.778, "r²SCAN+rVV10": -0.827, "optB88-vdW": -0.761, "RPBE": -0.742}}, "in_rev-vdW-DF2": {"space_group": "P6_3/mcm (193)", "volume_in_Å³_an_atom": 19.38, "shortest_distances_in_Å": {"Sc–Sc": 2.897, "Sc–Si": 2.711, "Si–Si": 3.335}, "structure": {"cell": {"a_Å": 7.862, "b_Å": 7.862, "c_Å": 5.794, "alpha": 90.0, "beta": 90.0, "gamma": 120.0}, "fractional_positions": "Sc 0.0000 0.7589 0.7500; Sc 0.0000 0.2411 0.2500; Sc 0.7589 0.7589 0.2500; Sc 0.7589 0.0000 0.7500; Sc 0.2411 0.2411 0.7500; Sc 0.2411 0.0000 0.2500; Sc 0.3333 0.6667 0.5000; Sc 0.6667 0.3333 0.0000; Sc 0.6667 0.3333 0.5000; Sc 0.3333 0.6667 0.0000; Si 0.3949 0.0000 0.7500; Si 0.3949 0.3949 0.2500; Si 0.0000 0.6051 0.2500; Si 0.0000 0.3949 0.7500; Si 0.6051 0.6051 0.7500; Si 0.6051 0.0000 0.2500"}, "phonons": {"atoms_in_the_supercell": 48, "highest_in_cm⁻¹_with_no_LO–TO_splitting": 346, "zero_point_energy_in_eV_an_atom": 0.04, "entropy_at_298_K_in_J/K_a_mole_of_formula_units": 214.0}}, "doubts": ["Some of these results are doubtful; see the notes after them."], "notes_on_the_results": {"doubts": ["r²SCAN+rVV10's value counts from a magnetic state of Sc, which has no moment in rev-vdW-DF2."]}, "run_times": ["rev-vdW-DF2 relaxation of a crystal (16 atoms): 7 s on 16 vCPUs (AMD EPYC).", "rev-vdW-DF2 single point, with a search for lower electronic states (16 atoms): 18 s on 16 vCPUs (AMD EPYC).", "r²SCAN+rVV10 single point, with a search for lower electronic states (16 atoms): 34 s on 16 vCPUs (AMD EPYC).", "optB88-vdW single point, with a search for lower electronic states (16 atoms): 18 s on 16 vCPUs (AMD EPYC).", "RPBE single point, with a search for lower electronic states (16 atoms): 14 s on 16 vCPUs (AMD EPYC).", "rev-vdW-DF2 forces for phonopy's finite displacements, in the DFT code (48 atoms): 196 s on 16 vCPUs (AMD EPYC)."]}